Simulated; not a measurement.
{"formula": "Sr6La4Zn3Ru2O20", "space_group": "P1", "property": "refractive index and optical absorption", "method": {"name": "r²SCAN by independent particles, moved to HSE06's gap, without excitons, local fields, phonons or spin–orbit coupling", "program": "dft", "known_error": "We have no test on magnets, and in our tests on 54 other crystals with direct gaps over 1.2 eV, it missed the refractive index measured below the gap by 3% on average."}, "notes": ["The onsets share the error of HSE06's gap. In our one test on a magnet of a 4d or 5d metal HSE06's gap was about 2 eV wider than the measured one, and in 44 magnetic insulators of 3d metals it missed by 0.7 eV on average.", "The remaining notes are on the crystal's structure and ground state.", "r²SCAN can choose the wrong magnetic order, or give one to a crystal that really has none."], "caution": "Some of these results are doubtful; see the notes after them.", "values": {"refractive_index_at_long_wavelengths": 2.15, "electronic_permittivity": 4.64, "refractive_index_at_589_nm": 2.27, "refractive_index_at_589_nm_by_polarisation": {"at 29° from b": 2.24, "at 9° from a": 2.27, "at 24° from c": 2.29}, "birefringence_at_long_wavelengths": 0.029, "birefringence_at_589_nm": 0.056, "abbe_number": null, "onset_of_direct_absorption_at_1_per_μm_eV": 2.61, "onset_above_band_gap_eV": 0.55, "onset_of_direct_absorption_at_10_per_μm_eV": 2.96, "direct_absorption_at_589_nm_per_μm": 0.037, "efficiency_of_an_ideal_solar_cell_0.5_μm_thick_by_direct_absorption_percent": 10.7}, "structure": {"cell": {"a": 5.551, "b": 6.896, "c": 14.157, "alpha": 85.42, "beta": 78.75, "gamma": 66.28}, "sites": [["Sr", "1a", 0, 0, 0], ["Sr", "1a", 0.0866, 0.4324, 0.3944], ["Sr", "1a", 0.4896, 0.4297, 0.5932], ["Sr", "1a", 0.6025, 0.0023, 0.7914], ["Sr", "1a", 0.7994, 0.0045, 0.3945], ["Sr", "1a", 0.8858, 0.4328, 0.8], ["La", "1a", 0.222, 0.0034, 0.5959], ["La", "1a", 0.2641, 0.4437, 0.0023], ["La", "1a", 0.4137, 0.9988, 0.1849], ["La", "1a", 0.6932, 0.4404, 0.1866], ["Zn", "1a", 0.0357, 0.7354, 0.1951], ["Zn", "1a", 0.6402, 0.724, 0.9943], ["Zn", "1a", 0.8508, 0.7067, 0.595], ["Ru", "1a", 0.245, 0.7158, 0.795], ["Ru", "1a", 0.4433, 0.7174, 0.3949], ["O", "1a", 0.022, 0.3619, 0.5877], ["O", "1a", 0.0572, 0.7109, 0.6954], ["O", "1a", 0.097, 0.0357, 0.7825], ["O", "1a", 0.1475, 0.7285, 0.4934], ["O", "1a", 0.2044, 0.3588, 0.19], ["O", "1a", 0.2496, 0.7179, 0.2959], ["O", "1a", 0.2894, 0.036, 0.3944], ["O", "1a", 0.3492, 0.7098, 0.0975], ["O", "1a", 0.3917, 0.4, 0.8066], ["O", "1a", 0.4326, 0.726, 0.8935], ["O", "1a", 0.4612, 0.0803, 0.0083], ["O", "1a", 0.5475, 0.6996, 0.6983], ["O", "1a", 0.5983, 0.4017, 0.3933], ["O", "1a", 0.6389, 0.0506, 0.5995], ["O", "1a", 0.6409, 0.7175, 0.4915], ["O", "1a", 0.7365, 0.7145, 0.2959], ["O", "1a", 0.8469, 0.0766, 0.1982], ["O", "1a", 0.8414, 0.7188, 0.0968], ["O", "1a", 0.8379, 0.3792, -0.0015], ["O", "1a", 0.9411, 0.7335, 0.891]], "relaxed_in": "r²SCAN", "starting_structure": "a calculated one from the Materials Project"}, "ground_state": {"method": "r²SCAN", "program": "dft", "energy_above_hull_meV_per_atom": 10, "magnetic_order": "antiferromagnetic"}, "notes_on_the_results": {"notes": ["Every transition is moved up by 1.11 eV, which makes the least direct gap 2.07 eV, as in HSE06. That is also its band gap, to within 0.02 eV.", "The transition across r²SCAN's least direct gap is forbidden or nearly so: its Kane energy 2|p|²/m is under 0.01 eV. No transition at that point up to 3.0 eV higher has a mean Kane energy of 1 eV.", "Direct absorption that is under 1 per μm, but can still matter in a thick piece, begins at the least direct gap of 2.07 eV.", "Some polarisation reaches 1 per μm at 2.32 eV, and at 2.67 eV all of them do, a spread of 0.35 eV. The first polarisation lies at 4° from a and the last at 6° from a, 7° apart. In between, the strongest absorption falls back to 0.57 per μm, at 2.44 eV.", "Up to 9 eV, the mean ε₂, smoothed by 0.1 eV, has 5 peaks, of which the lowest in energy and the most prominent are 1.1 at 3.0 eV, 2.1 at 3.8 eV, 2.7 at 4.8 eV and 4.8 at 7.1 eV.", "Light of 589 nm lies above the direct gap, so the index there is the real part of a complex one, which we haven't tested and which can change fast with the wavelength. The mean index rises by 0.1256 from 656 to 486 nm, for an Abbe number of 10.1, which doesn't count, since the crystal absorbs at or near those wavelengths.", "Sunlight (AM1.5G) offers 13.4 mA/cm² above the band gap of 2.06 eV, of which a film 500 nm thick on a mirror, with no reflection at its front, absorbs 6.7. With only the radiative loss of a perfect absorber with that gap, a film's efficiency would be 10.7%. That is as uncertain as the absorption near the edge.", "The shift exceeds the gap that it corrects, so the strength of the absorption near the edge is uncertain. Where that absorption is strong, the index is uncertain too, even at long wavelengths. In a magnet one shift for all transitions is crude, and those within an ion's own shell, which colour many such crystals, are missing. r²SCAN misplaces the f levels of La, so the transitions from or to them are unreliable.", "The remaining notes are on the crystal's structure and ground state.", "Without a U, the gap in r²SCAN of a compound with moments on an open d shell can be several times too narrow.", "The ground state leaves out spin–orbit coupling, which is strong on Ru, and can change or remove the moments, and with them the order and any gap."]}, "run_times": {"this_property": ["HSE06 single point with band energies (70 atoms, 6 k-points, bands at 3 k-points, spin-polarised): 2.6 min on 32 vCPUs (AMD EPYC).", "r²SCAN single point with independent-particle optics (70 atoms, 48 k-points, 675 bands, k·p interpolation between the k-points, spin-polarised): 16 min on 16 vCPUs (AMD EPYC).", "r²SCAN single point with independent-particle optics (70 atoms, 48 k-points, 1 k-point for the optics, 265 empty bands, spin-polarised): 15 min on 16 vCPUs (AMD EPYC).", "Together these used 9.5 vCPU-hours."]}}